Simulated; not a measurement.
{"formula": "CH7N7O4", "space_group": "P-1", "property": "band gap", "method": {"name": "HSE06, without phonons or spin–orbit coupling, but for the values that name the coupling", "program": "dft", "known_error": ""}, "notes": ["Coordinates of k are in the reciprocal axes of the conventional cell."], "values": {"band_gap_eV": 3.63, "gap_type": "indirect, but nearly direct", "valence_top_at": "zone-boundary point k = (0.5, −0.5, 0.5)", "conduction_bottom_at": "zone-boundary point k = (0.5, −0.5, 0)", "least_direct_gap_eV": 3.65, "least_direct_gap_at": "zone-boundary point k = (0.5, −0.5, 0.5)", "band_gap_with_spin_orbit_eV": 3.63}, "structure": {"cell": {"a": 6.975, "b": 7.089, "c": 8.273, "alpha": 106.44, "beta": 94.42, "gamma": 117.6}, "sites": [["C", "2i", 0.1842, 0.2622, 0.05], ["H", "2i", 0.0591, 0.7423, 0.83], ["H", "2i", 0.1041, 0.7498, 0.0418], ["H", "2i", 0.1616, 0.2444, 0.8005], ["H", "2i", 0.2458, 0.2757, 0.2998], ["H", "2i", 0.3944, 0.244, 0.8983], ["H", "2i", 0.3769, 0.5883, 0.7194], ["H", "2i", 0.4891, 0.1323, 0.2082], ["O", "2i", 0.1391, 0.2626, 0.5155], ["O", "2i", 0.1543, 0.7602, 0.6208], ["O", "2i", 0.3647, 0.8009, 0.1977], ["O", "2i", 0.4227, 0.7445, 0.4364], ["N", "2i", 0.0005, 0.2741, 0.0639], ["N", "2i", 0.0479, 0.7549, 0.4923], ["N", "2i", 0.1168, 0.7708, 0.3452], ["N", "2i", 0.2512, 0.2468, 0.9039], ["N", "2i", 0.3132, 0.7727, 0.3337], ["N", "2i", 0.3003, 0.2663, 0.1885], ["N", "2i", 0.4985, 0.731, 0.8175]], "relaxed_in": "r²SCAN+rVV10", "starting_structure": "a measured one from the Crystallography Open Database"}, "ground_state": {"method": "r²SCAN+rVV10", "program": "dft", "energy_above_hull_meV_per_atom": 482, "band_gap_eV": 2.52, "magnetic_order": "none"}, "notes_on_the_results": {"notes": ["Spin–orbit coupling doesn't change the gap in r²SCAN on this structure, and so is taken not to change HSE06's.", "The remaining notes are on the crystal's structure and ground state.", "Its volume ends 8% smaller than in the measured structure from which it began. The calculation leaves out thermal and zero-point expansion."]}, "run_times": {"this_property": ["HSE06 single point (38 atoms, 32 k-points): 23 s on 16 vCPUs (AMD EPYC).", "r²SCAN single point, 2 runs (38 atoms): 7 s (32 k-points) and 14 s (120 k-points) on 16 vCPUs (AMD EPYC).", "r²SCAN single point with band energies, 2 runs (38 atoms, 32 k-points): 9 s (bands at 38 k-points) and 13 s (bands at 126 k-points) on 16 vCPUs (AMD EPYC).", "r²SCAN+SOC single point with band energies (38 atoms, 32 k-points, with a search for the band edges over many further k-points): 46 s on 16 vCPUs (Intel Xeon).", "Together these used 30 vCPU-minutes.", "Of these, the runs added for a study of the band edges with spin–orbit coupling (methods run: r²SCAN, r²SCAN+SOC) used 24 vCPU-minutes.", "A calculation may also rest on runs that weren't added for it."]}}